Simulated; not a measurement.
{"formula": "CsZn2InCl8", "space_group": "R-3", "property": "spin–orbit splittings at the band edges", "method": {"name": "r²SCAN with spin–orbit coupling", "program": "dft", "known_error": "In our tests on 11 semiconductors with no atom heavier than tellurium, r²SCAN's split-off energies were typically 5% under the measured ones (in Carrier and Wei, arXiv:cond-mat/0403409), while its gaps are usually too narrow, and its spin splittings have had only one test against measurement (Sakano et al., arXiv:1205.3005)."}, "notes": ["The bands, and so the gap, were made self-consistent with spin–orbit coupling, with no atom moved.", "The crystal has an inversion, which with time reversal keeps every level twofold, so no band's spins are split.", "Coordinates of k are in the reciprocal axes of the conventional cell.", "The remaining notes are on the crystal's structure and ground state.", "The gap of a halide in r²SCAN+rVV10 is typically 25 to 35% too narrow, by our tests."], "caution": "The crystal's structure or ground state is in some doubt; see the notes after the results.", "values": {"r²SCAN_gap_without_the_coupling_eV": 3.13, "r²SCAN_gap_with_the_coupling_eV": 3.09, "valence_top_at": "zone-boundary point k = (0, 0, 1.5)", "conduction_bottom_at": "Γ", "valence_spin_splitting_meV": 0, "valence_spin_splitting_coefficient_α_eV_Å": 0, "conduction_spin_splitting_meV": 0, "conduction_spin_splitting_coefficient_α_eV_Å": 0}, "structure": {"cell": {"a": 6.28, "c": 27.407}, "sites": [["Cs", "3a", 0, 0, 0], ["Zn", "6c", 0, 0, 0.2475], ["In", "3b", 0, 0, 0.5], ["Cl", "6c", 0, 0, 0.3273], ["Cl", "18f", -0.0026, 0.3449, 0.2199]], "relaxed_in": "r²SCAN+rVV10", "starting_structure": "a calculated one from the Alexandria database"}, "ground_state": {"method": "r²SCAN+rVV10", "program": "dft", "energy_above_hull_meV_per_atom": 28, "magnetic_order": "none"}, "notes_on_the_results": {"notes": ["Without the coupling, neither edge is a threefold level that lies clear of the other bands, so no split-off energy is given.", "The remaining notes are on the crystal's structure and ground state.", "The crystal's relaxation moved far from the starting structure."]}, "run_times": {"this_property": ["r²SCAN single point, 2 runs (12 atoms): 8 s (32 k-points) and 17 s (196 k-points) on 4 vCPUs (Intel Xeon).", "r²SCAN single point with band energies, 3 runs (12 atoms, 32 k-points): from 11 s (bands at 15 k-points) to 19 s (bands at 51 k-points) on 4 vCPUs (Intel Xeon), summing to 42 s.", "r²SCAN+SOC single point with band energies (12 atoms, 32 k-points, with a search for the band edges over many further k-points): 5 s on 16 vCPUs (AMD EPYC).", "Together these used 5.8 vCPU-minutes."]}}